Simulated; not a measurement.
{"formula": "DySnGe", "space_group": "Cmcm", "property": "shifts of the vibrations at Γ with pressure", "method": {"name": "harmonic modes at Γ, from force constants by perturbation theory in r²SCAN, in cells with 2% less and more volume, with the shape and atoms relaxed", "program": "Our DFT code, with our own scripts for the modes and their slopes", "known_error": "In our only test on a metal, Sb, the slope was nearly twice the measured one, while in 14 insulators without moments, half of 62 measured slopes, all under 10 cm⁻¹ per GPa, were met within 0.4."}, "notes": ["A Grüneisen parameter is −d ln ν/d ln V, and a slope is that times the frequency over the bulk modulus, both at zero pressure and 0 K.", "In our tests, two codes' Grüneisen parameters differed by up to 0.15 for lines above 170 cm⁻¹, and mostly by up to 0.4 for those from 90 to 150, and none under 90 was compared. For a line near 90 cm⁻¹ that pressure softens fast, they were −5.9 and −4.4.", "In our tests on 20 non-magnetic metals in r²SCAN, 1.5 times the k-points along each axis changed the highest line's Grüneisen parameter by 3% or less in 18, and by 10 and 14% in the other two.", "The k-points can move a metal's low modes far: in our tests a denser mesh raised one by half in one metal, and made a large imaginary one real in another.", "Our tests of these vibrations against measurement had no crystal with a partly filled 4f shell in the core.", "The values leave out spin–orbit coupling.", "The remaining notes are on the crystal's structure and ground state.", "Dy is calculated as trivalent, with its 4f electrons held in the core, so their moment and levels are left out. Its PAW file is pslibrary's, regenerated with an added f projector that was set by agreement with VASP.", "The ground state's values with spin–orbit coupling are our DFT code's without it, plus the changes that VASP finds in r²SCAN, since our DFT code can't add it with our PAW files that hold 4f electrons in the core."], "caution": "Some of these results are doubtful; see the notes after them.", "values": {"highest_mode_slope_cm-1_per_GPa": 3.4, "highest_mode_gruneisen_parameter": 1.17, "least_gruneisen_parameter_of_modes_from_50_cm-1": 0.65, "modes": [{"frequency_cm-1": 58, "symmetry": "B1u", "allowed_in": "infrared", "gruneisen_parameter": 2.4, "slope_cm-1_per_GPa": 2.0, "kinetic_energy_and_motion": "Sn 66%, Dy 21%"}, {"frequency_cm-1": 67, "symmetry": "Ag", "allowed_in": "Raman", "gruneisen_parameter": 2.1, "slope_cm-1_per_GPa": 2.1, "kinetic_energy_and_motion": "Sn 100%"}, {"frequency_cm-1": 72, "symmetry": "B3u", "allowed_in": "infrared", "gruneisen_parameter": 1.5, "slope_cm-1_per_GPa": 1.5, "kinetic_energy_and_motion": "Sn 66%, Dy 18%, Ge 16%"}, {"frequency_cm-1": 85, "symmetry": "B1g", "allowed_in": "Raman", "gruneisen_parameter": 1.9, "slope_cm-1_per_GPa": 2.3, "kinetic_energy_and_motion": "Dy 77%, Ge 23%"}, {"frequency_cm-1": 92, "symmetry": "B3g", "allowed_in": "Raman", "gruneisen_parameter": 2.0, "slope_cm-1_per_GPa": 2.6, "kinetic_energy_and_motion": "Dy 93%"}, {"frequency_cm-1": 98, "symmetry": "B2u", "allowed_in": "infrared", "gruneisen_parameter": 1.4, "slope_cm-1_per_GPa": 2.0, "kinetic_energy_and_motion": "Ge 77%, Sn 17%"}, {"frequency_cm-1": 115, "symmetry": "Ag", "allowed_in": "Raman", "gruneisen_parameter": 1.7, "slope_cm-1_per_GPa": 2.9, "kinetic_energy_and_motion": "Dy 95%"}, {"frequency_cm-1": 124, "symmetry": "B2u", "allowed_in": "infrared", "gruneisen_parameter": 2.1, "slope_cm-1_per_GPa": 3.8, "kinetic_energy_and_motion": "Sn 49%, Dy 49%"}, {"frequency_cm-1": 143, "symmetry": "B1u", "allowed_in": "infrared", "gruneisen_parameter": 1.8, "slope_cm-1_per_GPa": 3.7, "kinetic_energy_and_motion": "Ge 67%, Dy 33%"}, {"frequency_cm-1": 144, "symmetry": "B1g", "allowed_in": "Raman", "gruneisen_parameter": 2.0, "slope_cm-1_per_GPa": 4.2, "kinetic_energy_and_motion": "Ge 75%, Dy 21%"}, {"frequency_cm-1": 157, "symmetry": "B3g", "allowed_in": "Raman", "gruneisen_parameter": 1.6, "slope_cm-1_per_GPa": 3.5, "kinetic_energy_and_motion": "Sn 100%"}, {"frequency_cm-1": 170, "symmetry": "B1g", "allowed_in": "Raman", "gruneisen_parameter": 1.56, "slope_cm-1_per_GPa": 3.8, "kinetic_energy_and_motion": "Sn 96%"}, {"frequency_cm-1": 174, "symmetry": "B3u", "allowed_in": "infrared", "gruneisen_parameter": 1.93, "slope_cm-1_per_GPa": 4.8, "kinetic_energy_and_motion": "Ge 63%, Dy 36%"}, {"frequency_cm-1": 180, "symmetry": "Ag", "allowed_in": "Raman", "gruneisen_parameter": 0.65, "slope_cm-1_per_GPa": 1.7, "kinetic_energy_and_motion": "Ge 96%; stretches Ge–Ge"}, {"frequency_cm-1": 201, "symmetry": "B3g", "allowed_in": "Raman", "gruneisen_parameter": 1.17, "slope_cm-1_per_GPa": 3.4, "kinetic_energy_and_motion": "Ge 94%; stretches Ge–Ge"}], "bulk_modulus_GPa": 70, "percent_change_of_axes_for_1_percent_of_volume": {"a": 0.17, "b": 0.57, "c": 0.26}}, "structure": {"cell": {"a": 4.237, "b": 16.592, "c": 4.028}, "sites": [["Dy", "4c", 0, 0.0956, 0.25], ["Sn", "4c", 0, 0.7442, 0.25], ["Ge", "4c", 0, 0.4496, 0.25]], "relaxed_in": "r²SCAN", "starting_structure": "a calculated one from the Materials Project"}, "ground_state": {"method": "r²SCAN", "program": "our DFT code", "energy_above_hull_meV_per_atom": 0, "magnetic_order_without_4f_moments": "none"}, "notes_on_the_results": {"notes": ["If it's really a metal, free electrons largely hide the infrared lines.", "A separate calculation of its harmonic spectrum, by frozen waves, found no imaginary mode at its own wavevectors."]}, "run_times": {"this_property": ["Our DFT code, r²SCAN relaxation in a fixed cell, 6 runs (6 atoms, 576 k-points): from 10 s (2 steps) to 26 s (3 steps) on 16 vCPUs, summing to 81 s.", "Our DFT code, r²SCAN DFPT Γ-point phonons with their ground state, 3 runs (6 atoms, 576 k-points): 5.3 to 8.8 min each on 16 vCPUs, summing to 20 min.", "Together these used 5.6 vCPU-hours."]}}